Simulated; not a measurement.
{"property": "XPS core-level shifts at a defect", "host": "wurtzite ZnO", "formula": "ZnO", "space_group": "P6_3mc", "defect": "In on a site of Zn next to Na on a site of Zn", "symbol": "In_Zn–Na_Zn(0)", "charge": 0, "series": ["Core-level shifts of In in wurtzite ZnO", "Core-level shifts of Na in wurtzite ZnO", "Core-level shifts of the host's atoms around a guest on a site of Zn next to Na on a site of Zn in wurtzite ZnO"], "method": "Every value is calculated by DFT, and not measured, in the plane-wave PAW program VASP 6.6.1. The cell has 140 sites, on a lattice from r²SCAN in our DFT code, with one mean-value k-point, a cutoff of 410 eV, a finer grid for the density than usual and the PAW files In_d, Na_pv, O and Zn. The start is the lowest state of this charge in an earlier search of many sites, shapes and spins, in r²SCAN and HSE06. Its relaxation is in the meta-GGA r²SCAN, as a closed shell. That state's bonds, charges and core levels are used to choose at most three atoms, within 5.5 Å of the defect. On that structure, r²SCAN, the screened hybrid HSE06 and the GGA PBEsol give each one's binding energy as the difference of two total energies (ΔSCF), without and with a whole core hole. Its electron leaves the cell, the valence electrons relax, and the atoms and the other core electrons are held. The hole has no spin, and there is no spin–orbit coupling. Such an energy holds a constant of the PAW file, so only its shift is given, from a reference in the same supercell. Our own code aligns each cell with the perfect one by its far atoms' core levels, and takes out the potential of a charged defect's images, as Kumagai and Oba's point charges (Phys. Rev. B 89, 195205) in the crystal's calculated static permittivity. Bader charges are from critic2, with the smooth valence density summed in the whole density's basins, so they can differ from all-electron ones. The warm-ups start from neutral atoms' density, which in a charged cell draws a harmless warning from VASP's mixer (BRMIX).", "definitions": "A positive shift is to a higher binding energy. It's that between two peaks of one sample, with one Fermi level, in the limit of few defects. A defect that moves the Fermi level also moves all the peaks together, which isn't counted. A charged defect's own potential is counted, with no screening by free carriers or by a nearby defect of the other sign. The initial-state part is from the Kohn–Sham core level in the ground state, and the screening part is the rest, which is negative where the electrons screen the hole better than at the reference. The final state is the one that an SCF with a closed shell reached, and there are no satellites, widths or intensities. Few atoms lie beside a dilute defect, so a shift doesn't show that its peak could be seen. A small v is a vacancy.", "lab_check": "This method missed its lab check, whose mark was a mean miss of 25%. On 36 shifts of a host's atom with one or two known bonds changed, r²SCAN's mean miss was 0.63 eV, or 56% of the measured shifts' mean size (59% in HSE06 and 52% in PBEsol). Of the 34 that were measured at 0.3 eV or more, it gave 33 the right sign and 1 almost no shift, but it gave the smaller shift of Si–H in silicon the wrong sign. All are lines of O, C, Si, Ge or As, so no metal's line was checked, and none was measured at a lone defect in a bulk crystal. They are of the same bond at a surface, at an interface or in a film, where its strain, screening and charge differ. Our shift was too large in 13 of the 14 where our defect was charged (mostly O–H), and too small in 15 of the 22 where it was neutral. On 6 shifts between two forms of a guest, mostly in heavily doped or implanted samples, r²SCAN's mean miss was 2.55 eV (89%), with every sign right. Most of that miss is from two shifts in SiO₂ between forms of opposite charge, which it made about 2.5 times too large.", "known_error": "In our tests in r²SCAN, a cell about twice as large moved 35 shifts at 16 charged defects by a mean 0.02 eV (1.5% of their mean size) and at most 0.08, and 12 shifts at 6 neutral ones by a mean 0.04 eV (6%) and at most 0.15, at a deep defect in silicon. A cutoff of 600 eV with harder PAW files for the light elements moved 20 shifts by a mean 0.01 eV (0.7%). Like atoms' core levels in the perfect cells differ by up to 0.04 eV, and mostly by under 0.01, so a shift of under 0.1 eV means little. Searching 61 defects again, with three times the random moves, found a lower state at 7 of their 183 stable charges (4%).", "lines": [{"line": "In 3d", "atom": "In1", "which": "the defect's own In", "neighbours_in_r²SCAN": "4 O at 2.02 to 2.09 Å", "Bader_charge_in_r²SCAN_e": 1.8, "against": "the line of In_Zn(+1) in the same crystal", "shift_eV": {"r²SCAN": -0.5, "HSE06": -0.52, "PBEsol": -0.48}, "agreement_between_methods": "The three methods agree on the sign. They span 0.04 eV, or 8% of their mean size.", "parts_in_r²SCAN_eV": {"initial_state": -0.51, "screening": 0.01}, "alignment_and_images_included_in_r²SCAN_eV": -0.36, "reference_sites_in_r²SCAN": [{"neighbours": "4 O at 2.06 to 2.07 Å", "Bader_charge_e": 1.8}]}, {"line": "Na 1s", "atom": "Na2", "which": "the defect's own Na", "neighbours_in_r²SCAN": "4 O at 2.15 to 2.21 Å", "Bader_charge_in_r²SCAN_e": 0.84, "against": "the line of Na_Zn(-1) in the same crystal", "shift_eV": {"r²SCAN": 0.44, "HSE06": 0.46, "PBEsol": 0.41}, "agreement_between_methods": "The three methods agree on the sign. They span 0.05 eV, or 11% of their mean size.", "parts_in_r²SCAN_eV": {"initial_state": 0.45, "screening": -0.01}, "alignment_and_images_included_in_r²SCAN_eV": 0.48, "reference_sites_in_r²SCAN": [{"neighbours": "4 O at 2.18 to 2.20 Å", "Bader_charge_e": 0.84}]}, {"line": "O 1s", "atom": "O3", "which": "the O whose bonds the defect changes most, or one of several such, which is on or near a site of its own, 2.0 Å from the nearest part of the defect", "neighbours_in_r²SCAN": "2 Zn at 1.95 Å, 1 In at 2.02 Å and 1 Na at 2.21 Å", "Bader_charge_in_r²SCAN_e": -1.28, "against": "the line of O in the perfect crystal", "shift_eV": {"r²SCAN": -0.12, "HSE06": -0.08, "PBEsol": -0.17}, "agreement_between_methods": "The three methods don't settle the sign, as at least one is within 0.1 eV of zero. They span 0.09 eV, or 73% of their mean size.", "parts_in_r²SCAN_eV": {"initial_state": -0.18, "screening": 0.06}, "alignment_and_images_included_in_r²SCAN_eV": 0.12, "reference_sites_in_r²SCAN": [{"neighbours": "4 Zn at 1.97 to 1.98 Å", "Bader_charge_e": -1.27}]}], "structure_in_r²SCAN": {"shape": "One In lies on a 4-fold site of Zn, with 4 O at 2.02 to 2.09 Å. One Na lies on a 4-fold site of Zn, with 4 O at 2.15 to 2.21 Å. Those two atoms are 3.28 Å apart.", "largest_force_eV_per_Å": 0.03, "triplet_above_the_closed_shell_at_this_structure_and_k_point_eV": 2.02, "nearest_and_most_shifted_atoms": {"columns": "atom, x, y and z (Å from the defect's middle), Bader charge (e), and initial-state shift (eV; In 3d, Na 1s, O 1s and Zn 2p) from its own site in the perfect crystal, or for one of the defect's own atoms from its reference", "rows": ["In1 -0.841 0.488 1.318 +1.80 -0.51", "Na2 0.841 -0.488 -1.317 +0.84 +0.45", "O3 0.869 -0.502 0.894 -1.28 -0.18", "O4 -2.547 -0.499 0.721 -1.27 +0.48", "O5 -0.843 2.462 0.727 -1.27 +0.48", "O6 -0.851 0.492 3.409 -1.27 +0.43", "O7 0.788 -2.551 -1.925 -1.29 -0.92", "O8 2.599 0.599 -1.919 -1.29 -0.92", "O9 -0.990 0.579 -1.819 -1.30 -0.62", "O10 0.778 -0.446 -4.414 -1.28 +0.00", "Zn11 2.419 0.502 -3.830 +1.27 -0.20", "Zn12 0.785 -2.345 -3.836 +1.27 -0.20", "Zn13 -0.843 0.493 -3.770 +1.27 -0.05", "Zn14 4.049 -0.445 -1.232 +1.27 -0.22", "Zn15 2.412 -3.294 -1.239 +1.27 -0.21", "Zn16 -2.516 -0.468 -1.306 +1.27 +0.00"]}, "references": {"In_Zn(+1)": "One In lies on a 4-fold site of Zn, with 4 O at 2.06 to 2.07 Å.", "Na_Zn(-1)": "One Na lies on a 4-fold site of Zn, with 4 O at 2.18 to 2.20 Å."}, "primitive_cell_Å": ["3.2354 0.0000 0.0000", "-1.6177 2.8020 0.0000", "0.0000 0.0000 5.2115"], "supercell_matrix": [[2, 4, -1], [1, -3, -1], [-4, -3, -1]], "nearest_image_Å": 12.4}, "run_times": ["r²SCAN relaxation in VASP, with core levels and a triplet's single point, 3 runs (140 atoms): 555 to 890 s each on 16 vCPUs (AMD EPYC).", "r²SCAN relaxation of the perfect cell in VASP, with core levels (140 atoms): 606 s on 16 vCPUs (AMD EPYC).", "r²SCAN single point in VASP, and its Bader charges in critic2, 4 runs (140 atoms): 365 to 525 s each on 16 vCPUs (AMD EPYC, Intel Xeon).", "r²SCAN single points without a core hole and with each, in VASP, from a semilocal warm-up, 4 runs (140 atoms): 590 to 4,689 s each on 16 vCPUs (AMD EPYC).", "HSE06 single point without a core hole, in VASP, from a semilocal warm-up, 4 runs (140 atoms): 999 to 1,243 s each on 16 vCPUs (AMD EPYC, Intel Xeon).", "HSE06 single point with a core hole, in VASP, from a semilocal warm-up, 6 runs (140 atoms): 1,344 to 1,996 s each on 16 vCPUs (AMD EPYC, Intel Xeon).", "PBEsol single points without a core hole and with each, in VASP, from a semilocal warm-up, 4 runs (140 atoms): 512 to 1,156 s each on 16 vCPUs (AMD EPYC).", "PBEsol single point without a core hole, in VASP, from a semilocal warm-up (140 atoms): 241 s on 16 vCPUs (AMD EPYC)."]}